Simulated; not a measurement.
{"formula": "LaMgPd2Zn2", "space_group": "P-3m1", "property": "electric field gradients and quadrupole couplings", "method": {"name": "r²SCAN", "program": "our DFT code", "known_error": "In our tests on 74 crystals, 83 quadrupole couplings of various elements lay typically 10% from the measured ones, and within 25% four times in five, though small ones can be far off."}, "notes": ["The gradients are for atoms at rest. Vzz is the tensor's principal value of largest size. A coupling is the size of eQVzz/h, for the isotope's tabulated quadrupole moment Q (Stone, IAEA, INDC(NDS)-0833, 2021).", "The gradient at Pd is what is left of large parts that cancel. In our repeats of gradients over 0.3 × 10²¹ V/m² that passed our other checks, our DFT code's and VASP's sizes differed by over a quarter at 3 of 36 sites of Pd and 12 of 55 of Pt."], "caution": "Some of these results are doubtful; see the notes after them.", "structure": {"cell": {"a": 4.427, "c": 6.862}, "sites": [["La", "1a", 0, 0, 0], ["Mg", "1b", 0, 0, 0.5], ["Pd", "2d", "1/3", "2/3", 0.301], ["Zn", "2d", "1/3", "2/3", 0.6876]], "relaxed_in": "r²SCAN", "starting_structure": "a calculated one from the Alexandria database"}, "values": {"sites": {"La": {"Vzz_1e21_V_per_m2": -5.23, "asymmetry": 0.0, "Vzz_axis": "along c (towards a neighbouring Mg)", "isotope": "139La", "quadrupole_coupling_size_MHz": 26.1, "highest_NQR_line_MHz": 5.59}, "Mg": {"Vzz_1e21_V_per_m2": 0.95, "asymmetry": 0.0, "isotope": "25Mg", "quadrupole_coupling_size_MHz": 4.57, "highest_NQR_line_MHz": 1.37}, "Pd": {"Vzz_1e21_V_per_m2": 6.84, "asymmetry": 0.0, "isotope": "105Pd", "quadrupole_coupling_size_MHz": 109, "highest_NQR_line_MHz": 32.7}, "Zn": {"Vzz_1e21_V_per_m2": 5.65, "asymmetry": 0.0, "isotope": "67Zn", "quadrupole_coupling_size_MHz": 16.7, "highest_NQR_line_MHz": 5.0}}}, "ground_state": {"method": "r²SCAN", "program": "our DFT code", "energy_above_hull_meV_per_atom": 23, "magnetic_order": "none"}, "notes_on_the_results": {"notes": ["At Mg, Pd and Zn, a coarser mesh of k-points may change the gradient by up to a quarter, or by 0.04 × 10²¹ V/m² where it is small."]}, "run_times": {"this_property": ["Our DFT code, r²SCAN single point with electric field gradients (6 atoms, 3,600 k-points): 16 s on 16 vCPUs (AMD EPYC).", "Our DFT code, r²SCAN single point with electric field gradients (6 atoms, 2,250 k-points): 28 s on 4 vCPUs (AMD EPYC).", "Together these used 6.1 vCPU-minutes."]}}